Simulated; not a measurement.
{"formula": "La2MnAgC", "space_group": "P4/mmm", "property": "magnetic ground state among collinear orders", "method": {"name": "r²SCAN", "program": "dft", "known_error": "On metals of V to Ni other than oxides and halides in our tests, it told rightly whether a magnet has a net moment or is an antiferromagnet in 82 of 96, made strong magnets' net moments 14% too large on average, and gave moments to 13 of 22 that have no magnetic order. Its competing phases and elements may have used any of our builds. Put on one zero, their energies agreed within 0.13 meV per atom in nine of ten, but about one magnetic run in fifty ended in another state."}, "notes": ["The moments are spins alone, and a site's is that within a sphere whose radius is about 0.4 of its atom's shortest bond.", "Plain r²SCAN's moments in the antiferromagnetic metals that we tested were about right where the measured ones are large, but 1 to 2 μB too high where those are about 2 μB or less. Plain r²SCAN also gives moments, small or large, to many metals that have no magnetic order."], "caution": "Some of these results are doubtful; see the notes after them.", "structure": {"cell": {"a": 5.357, "c": 3.947}, "sites": [["La", "2e", 0, 0.5, 0.5], ["Mn", "1a", 0, 0, 0], ["Ag", "1c", 0.5, 0.5, 0], ["C", "1b", 0, 0, 0.5]], "relaxed_in": "r²SCAN", "starting_structure": "a calculated one from the Alexandria database"}, "values": {"magnetic_order": "antiferromagnetic", "kind_of_order_is_decided_in_this_method": true, "net_moment_μB_per_formula_unit": 0.0, "site_moments_μB": {"Mn": [3.01, -3.01], "Ag": [0.04, -0.04]}, "list_of_orders": [{"order": "the ground state's order (spins opposed in all of the Mn–Mn pairs at 3.87 Å and none at 5.42 Å)", "energy_meV_per_magnetic_atom": -48}, {"order": "spins opposed in all of the Mn–Mn pairs at 3.87 Å and 1/4 at 5.42 Å", "energy_meV_per_magnetic_atom": -30}, {"order": "spins opposed in all of the Mn–Mn pairs at 3.87 Å and all at 5.42 Å", "energy_meV_per_magnetic_atom": -21}, {"order": "spins opposed in all of the Mn–Mn pairs at 3.87 Å and half at 5.42 Å", "energy_meV_per_magnetic_atom": -8.9}, {"order": "parallel spins", "energy_meV_per_magnetic_atom": 0}]}, "ground_state": {"method": "r²SCAN", "program": "dft", "energy_above_hull_meV_per_atom": 7}, "notes_on_the_results": {"notes": ["By their coarse meshes of k-points, the list's energies can be several meV off.", "Spins are opposed in all of the Mn–Mn pairs at 3.95 Å and in none at 5.36 Å. The spins form alternating (001) layers, 3.9 Å apart.", "This is the lowest state found from eight collinear starts. The list's distances and energies, per Mn, are from rougher runs with fewer k-points, on the structure relaxed from parallel spins. With the two compared states relaxed and with the full k-points, this state lies 84 meV per Mn below parallel spins. The list leaves out further states, from +18.2 up."]}}